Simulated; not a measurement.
{"formula": "AgTaS3", "space_group": "Cmcm", "property": "vacancy", "of": {"defect": "Ta vacancy", "charge": 0}, "method": {"name": "r²SCAN supercell, relaxed in a fixed cell", "program": "dft", "known_error": "In 25 pure metals the vacancy's energy was 0.3 eV from the measured one on average and up to 1.1 eV off; no alloy or metallic compound was checked, and of magnetic compounds only two oxides, whose O vacancies were 0.3 and 0.9 eV too high."}, "notes": ["It is in a supercell of 60 atoms that repeats every 10.2 Å.", "In the compound the chemical potential of Ta is at most its element's, and wherever it is lower, the vacancy costs less by as much.", "The values leave out spin–orbit coupling.", "The remaining notes are on the crystal's structure and ground state.", "A real form can lie above another if it is made at high pressure or temperature. DFT can also misrank two forms, as r²SCAN puts rutile above anatase, and hcp Co above bcc.", "r²SCAN puts Cu's and Ag's filled d levels too high, so such a compound's gap is typically 0.6 to 1.1 eV too narrow, and can close."], "caution": "The crystal's structure or ground state is in some doubt; see the notes after the results.", "structure": {"cell": {"a": 3.387, "b": 14.137, "c": 7.781}, "sites": [["Ag", "4a", 0, 0, 0], ["Ta", "4c", 0, 0.2627, 0.25], ["S", "4c", 0, 0.8962, 0.25], ["S", "8f", 0, 0.3266, 0.5707]], "relaxed_in": "r²SCAN", "starting_structure": "a calculated one from the Materials Project"}, "values": {"formation_energy_with_its_atom_put_in_its_element_eV": 6.26, "the_same_with_no_atom_moved_eV": 8.2, "element_as": "bcc Ta (space group Im-3m)", "change_of_net_moment_muB": 0.0}, "ground_state": {"method": "r²SCAN", "program": "dft", "energy_above_hull_meV_per_atom": 11, "magnetic_order": "none"}, "notes_on_the_results": {"notes": ["Relaxing moves the nearest atoms: 8 S by between 0.31 Å inwards and 0.47 Å outwards. The distances that shorten by 0.4 Å or more, to under 3.6 Å, are 2 S–S from 2.79 to 2.04 Å and 1 S–S from 4.39 to 3.30 Å.", "A learned potential (PET-OMat) gave DFT its first guess. It also pushed the atoms around this vacancy to look for other minima, and the lowest that it reached in that way led DFT to the form that counts. Such a search can miss a still lower one. Also relaxed: the same site from its first guess, 1.25 eV higher (its largest move is Ag's 0.70 Å and its shortest new contact is Ag–S at 2.58 Å). That comparison is only on the relaxation's coarser k-points.", "The remaining notes are on the crystal's structure and ground state.", "The crystal's relaxation began in space group Cmc2_1 with 10 atoms in the primitive cell, and ended within 0.03 Å of the higher symmetry of space group Cmcm.", "The crystal lies 11 meV per atom above another structure of this formula, one from our own calculations in space group P-1."]}, "run_times": {"this_property": ["The learned potential PET-OMat, relaxations of a supercell with a vacancy (59 atoms, 1 defect position): 38 s on 16 vCPUs (AMD EPYC).", "r²SCAN relaxation in a fixed cell, 4 runs (3×3×3 k-mesh): from 98 s (59 atoms, 7 steps) to 2.6 min (59 atoms, 11 steps) on 16 vCPUs (Intel Xeon), summing to 9.0 min.", "r²SCAN single point, 9 runs: from 48 s (10 atoms, 864 k-points) to 3.5 min (59 atoms, 3×3×3 k-mesh, spin-polarised) on 16 vCPUs, summing to 18 min.", "r²SCAN single point (10 atoms, 162 k-points): 32 s on 4 vCPUs (Intel Xeon).", "Together these used 7.3 vCPU-hours.", "Its runs, timed or not, include those on the perfect crystal, but not any shared ones behind its element's energy."]}}